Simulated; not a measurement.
{"formula": "Ba2Au4Zn3In", "space_group": "P-4m2", "property": "Bader charges", "method": {"name": "r²SCAN, with Bader's analysis of the density", "program": "our DFT code", "known_error": "In our tests on over 100 crystals, our DFT code's and VASP's mean charges of an element differed by 0.01 e in the median, and by about 0.3 e at most, in perchlorates, where our DFT code's match a calculation with all the electrons."}, "notes": ["Sites are numbered by element in the order of the structure's list, and are given only where an element's atoms differ by 0.05 e or more.", "A Bader charge is not an oxidation state: in a salt it's usually smaller, and in an alloy it also counts how the atoms share the space.", "Our own script averages the atoms' charges, and gives any maximum of the density on a bond between two like atoms of a non-metal or metalloid to those atoms.", "Electrons between the atoms, as in an electride, count as an atom's unless the density has a maximum there.", "The values leave out spin–orbit coupling."], "values": {"mean_charges_e": {"Ba": 1.34, "Au": -0.97, "Zn": 0.28, "In": 0.35}, "charges_of_unlike_sites_e": {"Au1": -0.81, "Au2": -0.81, "Au3": -1.13, "Zn1": 0.22, "Zn2": 0.31}, "mean_basin_volumes_Å3": {"Ba": 26.1, "Au": 28.1, "Zn": 16.4, "In": 22.1}}, "structure": {"cell": {"a": 4.756, "c": 10.43}, "sites": [["Ba", "2g", 0, 0.5, 0.2373], ["Au", "1a", 0, 0, 0], ["Au", "1b", 0.5, 0.5, 0], ["Au", "2g", 0, 0.5, 0.6353], ["Zn", "1c", 0.5, 0.5, 0.5], ["Zn", "2g", 0, 0.5, 0.8864], ["In", "1d", 0, 0, 0.5]], "relaxed_in": "r²SCAN", "starting_structure": "a calculated one from the Alexandria database"}, "ground_state": {"method": "r²SCAN", "program": "our DFT code", "energy_above_hull_meV_per_atom": 21, "magnetic_order": "none"}, "run_times": {"this_property": ["Our DFT code, r²SCAN single point with Bader charges (10 atoms, 384 k-points): 39 s on 4 vCPUs (AMD EPYC)."]}}